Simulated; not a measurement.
{"formula": "BiP", "space_group": "C2/m", "property": "relaxed structure and formation energy", "method": {"name": "r²SCAN+rVV10", "program": "dft", "known_error": "On layered crystals in our tests, it missed measured formation enthalpies by 0.08 eV per atom and volumes by 1.9% on average. Its competing phases and elements may have used any of our builds. Put on one zero, their energies agreed within 0.13 meV per atom in nine of ten, but about one magnetic run in fifty ended in another state."}, "notes": ["A learned potential took the relaxation's first steps, and DFT finished it. No distortion of lower symmetry was looked for, except any that an order of spins or orbitals brings, so the crystal may be unstable against one.", "The values with spin–orbit coupling rest on a further run, with no atom moved. All the others leave it out. In our tests on four compounds of Pb, formation energies lay 0.12 eV per atom below measured enthalpies on average without the coupling, and 0.03 below with it.", "The hull is built from a list of measured and predicted phases of these elements, in the same method. Most of those were relaxed by a learned potential and then loosely by DFT, which in a few left the potential's cell as it was.", "Without spin–orbit coupling, which lowers free atoms of Tl, Pb, Bi and Po, the cohesive energy is too high.", "The states at the Fermi level are averaged over about 0.1 eV."], "values": {"formation_energy_eV_per_atom": 0.053, "energy_above_hull_meV_per_atom": 53, "cohesive_energy_eV_per_atom": 2.99, "band_gap_eV": 0.0, "states_at_fermi_level_per_eV_per_atom": 0.13, "unenhanced_sommerfeld_coefficient_mJ_per_K2_per_mol_of_atoms": 0.3, "density_g_per_cm3": 7.36, "volume_Å3_per_atom": 27.09, "magnetic_order": "none", "formation_energy_with_spin_orbit_eV_per_atom": 0.074, "band_gap_with_spin_orbit_eV": 0.0, "states_at_fermi_level_with_spin_orbit_per_eV_per_atom": 0.17, "dimensions_of_bonding": 2, "is_polar": false, "nearest_neighbours_Å": {"P–P": 2.21, "Bi–P": 2.7}, "neighbours": {"Bi": "1 P at 2.70 Å and 3 Bi (1 at 3.04 and 2 at 3.26 Å) [6 more P at 3.74 to 3.82 Å]", "P": "2 P at 2.21 Å (95° apart) and 1 Bi at 2.70 Å"}, "lowest_mixture_of_other_formulas": [{"formula": "Bi", "share_of_atoms": 0.5}, {"formula": "P", "share_of_atoms": 0.5}], "energy_above_that_mixture_meV_per_atom": 53}, "structure": {"cell": {"a": 11.982, "b": 3.263, "c": 5.837, "beta": 108.3}, "sites": [["Bi", "4i", 0.0752, 1, 0.2636], ["P", "4i", 0.2731, 1, 0.1345]], "relaxed_in": "r²SCAN+rVV10", "before_relaxation": {"source": "a calculated one from the Alexandria database", "space_group": "P-1", "cell": {"a": 3.295, "b": 5.8, "c": 6.334, "alpha": 74.18, "beta": 74.93, "gamma": 89.45}, "sites": [["Bi", "2i", 0.0672, 0.2643, 0.3554], ["P", "2i", 0.2687, 0.1338, 0.9581]]}}, "notes_on_the_results": {"notes": ["The crystal's relaxation began in space group P-1 with 4 atoms in the primitive cell, and ended within 0.03 Å of the higher symmetry of space group C2/m.", "The strongest bonds, judged by their lengths, form layers, and the shortest contact between those is Bi–Bi at 3.74 Å.", "The formation energy is relative to rhombohedral Bi and black P (measured enthalpies usually start from red P or else from white P, which lies higher).", "Another structure of this formula, one built by analogy with a form of BiSb, in space group R3m, lies 9 meV per atom above the crystal.", "No moments survive from a start with parallel spins."]}, "run_times": {"relaxation_and_ground_state": ["The learned potential PET-MAD, first guess at the structure, which DFT may not use (4 atoms): 23 s on 4 vCPUs (Intel Xeon).", "r²SCAN+rVV10 single point, 2 runs (4 atoms): 8 s (96 k-points, spin-polarised) and 10 s (324 k-points, light settings) on 4 vCPUs.", "r²SCAN+rVV10 single point (4 atoms, 324 k-points, spin-polarised, light settings): 6 s on 16 vCPUs (AMD EPYC).", "r²SCAN+rVV10 relaxation, 2 runs (4 atoms): 16 s (360 k-points, 11 steps) and 55 s (2,040 k-points, 10 steps) on 16 vCPUs (AMD EPYC).", "r²SCAN+rVV10 single point with band energies (4 atoms, 432 k-points, bands at 1,054 k-points): 14 s on 16 vCPUs (Intel Xeon).", "r²SCAN+rVV10 single point with density of states (4 atoms, 1,350 k-points): 18 s on 16 vCPUs (Intel Xeon).", "r²SCAN+rVV10+SOC single point with density of states (4 atoms, 1,350 k-points): 67 s on 16 vCPUs (Intel Xeon).", "Together these used 50 vCPU-minutes."]}}